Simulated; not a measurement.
{"formula": "Sr3P2", "space_group": "I-42d", "property": "Bader charges", "method": {"name": "r²SCAN+rVV10, with Bader's analysis of the density", "program": "our DFT code", "known_error": "In our tests on over 100 crystals, our DFT code's and VASP's mean charges of an element differed by 0.01 e in the median, and by about 0.3 e at most, in perchlorates, where our DFT code's match a calculation with all the electrons."}, "notes": ["A Bader charge is not an oxidation state: in a salt it's usually smaller, and in an alloy it also counts how the atoms share the space.", "Our own script averages the atoms' charges, and gives any maximum of the density on a bond between two like atoms of a non-metal or metalloid to those atoms."], "caution": "The crystal's structure or ground state is in some doubt; see the notes after the results.", "structure": {"cell": {"a": 9.299, "c": 27.779}, "sites": [["Sr", "16e", 0.0616, 0.1889, 0.065], ["Sr", "16e", 0.0688, 0.1913, 0.3902], ["Sr", "16e", 0.0818, 0.1624, 0.7313], ["P", "8c", 0, 0, 0.1633], ["P", "8d", 0.379, 0.25, 0.125], ["P", "16e", 0.1469, 0.2393, 0.2875]], "relaxed_in": "r²SCAN+rVV10", "starting_structure": "a calculated one from the Materials Project"}, "values": {"mean_charges_e": {"Sr": 1.37, "P": -2.06}, "mean_basin_volumes_Å3": {"Sr": 21.5, "P": 42.8}}, "ground_state": {"method": "r²SCAN+rVV10", "program": "our DFT code", "energy_above_hull_meV_per_atom": 0, "magnetic_order": "none"}, "notes_on_the_results": {"notes": ["The remaining notes are on the crystal's structure and ground state.", "An estimate puts this formula's other structure higher. It rests on a stored DFT result in our DFT code's r²SCAN, shifted by a fit to the scale of our DFT code's r²SCAN+rVV10. Only the shift depends on a structure that a learned potential relaxed.", "In r²SCAN+rVV10, a gap as narrow as this crystal's is often half the real one, or less."]}, "run_times": {"this_property": ["Our DFT code, r²SCAN+rVV10 single point with Bader charges (40 atoms, 32 k-points): 57 s on 16 vCPUs (AMD EPYC)."]}}